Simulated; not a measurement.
{"formula": "Rh2CuAl4", "space_group": "P4/mmm", "property": "electric field gradients and quadrupole couplings", "method": {"name": "r²SCAN", "program": "dft", "known_error": "In our tests on 74 crystals, 83 quadrupole couplings of various elements lay typically 10% from the measured ones, and within 25% four times in five, though small ones can be far off."}, "notes": ["The gradients are for atoms at rest. Vzz is the tensor's principal value of largest size. A coupling is the size of eQVzz/h, for the isotope's tabulated quadrupole moment Q (Stone, IAEA, INDC(NDS)-0833, 2021). A site's number counts its element's sites in the structure's order."], "caution": "Some of these results are doubtful; see the notes after them.", "values": {"sites": {"Rh1": {"Vzz_1e21_V_per_m2": 1.84, "asymmetry": 0.0}, "Rh2": {"Vzz_1e21_V_per_m2": -0.48, "asymmetry": 0.0}, "Cu": {"Vzz_1e21_V_per_m2": 0.3, "asymmetry": 0.0, "Vzz_axis": "along c", "isotope": "63Cu", "quadrupole_coupling_size_MHz": 1.61, "highest_NQR_line_MHz": 0.807}, "Al": {"Vzz_1e21_V_per_m2": 1.01, "asymmetry": 0.66, "isotope": "27Al", "quadrupole_coupling_size_MHz": 3.58, "highest_NQR_line_MHz": 1.0}}}, "structure": {"cell": {"a": 4.161, "c": 5.896}, "sites": [["Rh", "1a", 0, 0, 0], ["Rh", "1d", 0.5, 0.5, 0.5], ["Cu", "1b", 0, 0, 0.5], ["Al", "4i", 0, 0.5, 0.2406]], "relaxed_in": "r²SCAN", "starting_structure": "a calculated one from the Alexandria database"}, "ground_state": {"method": "r²SCAN", "program": "dft", "energy_above_hull_meV_per_atom": 107, "magnetic_order": "none"}, "notes_on_the_results": {"notes": ["At Cu, a coarser mesh of k-points changes the gradient by 5%.", "By Löwdin's projections, Cu's d orbitals hold 9.71 electrons, and dxy + dx²−y² − (dxz + dyz)/2 − dz² is 0.00, with z along the axis of Vzz. These counts move charge from anions to cations, so they compare only between sites with like neighbours, and to about 0.03 electron. A positive imbalance makes Vzz more positive, but uneven p orbitals, which aren't counted, often outweigh it.", "At Rh1, Rh2 and Al, a coarser mesh of k-points may change the gradient by up to a quarter, or by 0.04 × 10²¹ V/m² where it is small."]}, "run_times": {"this_property": ["r²SCAN single point with electric field gradients (7 atoms, 3,872 k-points): 9 s on 16 vCPUs (AMD EPYC).", "r²SCAN single point with electric field gradients (7 atoms, 1,792 k-points): 14 s on 4 vCPUs (AMD EPYC).", "r²SCAN single point (7 atoms, 864 k-points): 14 s on 4 vCPUs (AMD EPYC).", "Together these used 4.3 vCPU-minutes."]}}